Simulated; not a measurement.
{"formula": "SrNiZr2N4", "space_group": "Cmcm", "property": "Bader charges", "method": {"name": "r²SCAN, with Bader's analysis of the density", "program": "our DFT code", "known_error": "In our tests on over 100 crystals, our DFT code's and VASP's mean charges of an element differed by 0.01 e in the median, and by about 0.3 e at most, in perchlorates, where our DFT code's match a calculation with all the electrons."}, "notes": ["Sites are numbered by element in the order of the structure's list, and are given only where an element's atoms differ by 0.05 e or more.", "A Bader charge is not an oxidation state: in a salt it's usually smaller, and in an alloy it also counts how the atoms share the space.", "Our own script averages the atoms' charges, and gives any maximum of the density on a bond between two like atoms of a non-metal or metalloid to those atoms.", "Electrons between the atoms, as in an electride, count as an atom's unless the density has a maximum there.", "The remaining notes are on the crystal's structure and ground state.", "r²SCAN can give a metal moments that are too large, or that the real one lacks, and can choose the wrong order."], "caution": "The crystal's structure or ground state is in some doubt; see the notes after the results.", "values": {"mean_charges_e": {"Sr": 1.48, "Ni": 0.74, "Zr": 2.29, "N": -1.7}, "charges_of_unlike_sites_e": {"N1": -1.84, "N2": -1.59, "N3": -1.69}, "mean_basin_volumes_Å3": {"Sr": 16.1, "Ni": 9.6, "Zr": 11.0, "N": 14.0}}, "structure": {"cell": {"a": 3.313, "b": 11.103, "c": 11.28}, "sites": [["Sr", "4c", 0, 0.1007, 0.25], ["Ni", "4c", 0, 0.8327, 0.25], ["Zr", "8f", 0, 0.3654, 0.0522], ["N", "4a", 0, 0, 0], ["N", "4c", 0, 0.4212, 0.25], ["N", "8f", 0, 0.259, 0.6059]], "relaxed_in": "r²SCAN", "starting_structure": "a calculated one from the Alexandria database"}, "ground_state": {"method": "r²SCAN", "program": "our DFT code", "energy_above_hull_meV_per_atom": 18, "magnetic_order": "antiferromagnetic"}, "notes_on_the_results": {"notes": ["The remaining notes are on the crystal's structure and ground state.", "Without a U, r²SCAN may turn an insulating nitride with moments into a metal: in our tests HSE06 opened a gap of over 0.3 eV in 12 of 40 such metals."]}, "run_times": {"this_property": ["Our DFT code, r²SCAN single point with Bader charges (32 atoms, 288 k-points, spin-polarised): 1.8 min on 16 vCPUs (AMD EPYC)."]}}